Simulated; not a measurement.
{"formula": "Sr3PdAl3Si2", "space_group": "P-62m", "property": "Bader charges", "method": {"name": "r²SCAN, with Bader's analysis of the density", "program": "our DFT code", "known_error": "In our tests on over 100 crystals, our DFT code's and VASP's mean charges of an element differed by 0.01 e in the median, and by about 0.3 e at most, in perchlorates, where our DFT code's match a calculation with all the electrons."}, "notes": ["A Bader charge is not an oxidation state: in a salt it's usually smaller, and in an alloy it also counts how the atoms share the space.", "Our own script averages the atoms' charges, and gives any maximum of the density on a bond between two like atoms of a non-metal or metalloid to those atoms.", "Electrons between the atoms, as in an electride, count as an atom's unless the density has a maximum there."], "structure": {"cell": {"a": 7.139, "c": 4.613}, "sites": [["Sr", "3f", 0.4238, 0, 0], ["Pd", "1a", 0, 0, 0], ["Al", "3g", 0.7704, 0, 0.5], ["Si", "2d", "1/3", "2/3", 0.5]], "relaxed_in": "r²SCAN", "starting_structure": "a calculated one from the Alexandria database"}, "values": {"mean_charges_e": {"Sr": 1.29, "Pd": -1.84, "Al": 0.55, "Si": -1.84}, "mean_basin_volumes_Å3": {"Sr": 18.3, "Pd": 29.9, "Al": 17.6, "Si": 33.0}}, "ground_state": {"method": "r²SCAN", "program": "our DFT code", "energy_above_hull_meV_per_atom": 116, "magnetic_order": "none"}, "run_times": {"this_property": ["Our DFT code, r²SCAN single point with Bader charges (9 atoms, 539 k-points): 16 s on 4 vCPUs (AMD EPYC)."]}}